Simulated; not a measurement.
{"formula": "Ba4Os6O18Cl", "space_group": "I23", "property": "electric field gradients and quadrupole couplings", "method": {"name": "r²SCAN", "program": "dft", "known_error": "These runs use the DFT code's usual PAW data, as the ground state did."}, "notes": ["The gradients are for atoms at rest. Vzz is the tensor's principal value of largest size. A coupling is the size of eQVzz/h, for the isotope's tabulated quadrupole moment Q (Stone, IAEA, INDC(NDS)-0833, 2021). A site's number counts its element's sites in the structure's order.", "Spin–orbit coupling is left out, which can move the gradients at and beside Os. In our tests it moved some heavy elements' by next to nothing, and Bi's in Bi₂Se₃ by over half.", "We haven't compared a gradient at Os with measurement, so the known error doesn't cover it.", "The gradients are those of the magnetic state, whose order, uneven filling of the orbitals or slight distortion can give a site a gradient or an asymmetry that the structure's symmetry forbids. Where it makes a site's atoms differ, the largest is given. An NQR line leaves out the hyperfine field of that order, which would split it.", "The gradient at Os depends on how its open d shell is filled, which spin–orbit coupling, left out here, can change. In our tests on four salts of Fe with nearly degenerate d orbitals, the splittings were mostly 1.6 to 3 times too large.", "The remaining notes are on the crystal's structure and ground state.", "Without a U, r²SCAN can turn an insulating oxide or halide with moments into a metal.", "The magnetic orders were compared without spin–orbit coupling, which is strong on Os, and can change which is lowest.", "r²SCAN can give a metal moments that are too large, or that the real one lacks, and can choose the wrong order."], "caution": "Some of these results are doubtful; see the notes after them.", "structure": {"cell": {"a": 9.399}, "sites": [["Ba", "8c", 0.1852, 0.1852, 0.1852], ["Os", "12e", 0.1365, 0.5, 0], ["O", "12d", 0.3404, 0, 0], ["O", "24f", 0.0114, 0.2915, 0.6402], ["Cl", "2a", 0, 0, 0]], "relaxed_in": "r²SCAN", "starting_structure": "a calculated one from the Materials Project"}, "values": {"sites": {"Ba": {"Vzz_1e21_V_per_m2": 10.5, "asymmetry": 0.0, "isotope": "137Ba", "quadrupole_coupling_size_MHz": 60.1, "highest_NQR_line_MHz": 30.1}, "Os": {"Vzz_1e21_V_per_m2": 11.0, "asymmetry": 0.1, "Vzz_axis": "along ⟨100⟩", "isotope": "189Os", "quadrupole_coupling_size_MHz": 228, "highest_NQR_line_MHz": 114}, "O1": {"Vzz_1e21_V_per_m2": -9.59, "asymmetry": 0.55, "isotope": "17O", "quadrupole_coupling_size_MHz": 5.94, "highest_NQR_line_MHz": 1.69}, "O2": {"Vzz_1e21_V_per_m2": 8.27, "asymmetry": 0.15, "isotope": "17O", "quadrupole_coupling_size_MHz": 5.12, "highest_NQR_line_MHz": 1.53}, "Cl": {"Vzz_1e21_V_per_m2": 0.0}}}, "ground_state": {"method": "r²SCAN", "program": "dft", "energy_above_hull_meV_per_atom": 0, "magnetic_order": "antiferromagnetic"}, "notes_on_the_results": {"notes": ["Among the atoms of Os, Vzz lies along 6 different directions.", "By Löwdin's projections in the DFT code, Os's d orbitals hold 5.88 electrons, and dxy + dx²−y² − (dxz + dyz)/2 − dz² is +0.11, with z along the axis of Vzz. These counts move charge from anions to cations, so they compare only between sites with like neighbours, and to about 0.03 electron. A positive imbalance makes Vzz more positive, but uneven p orbitals, which aren't counted, often outweigh it.", "At Ba, O1 and O2, a coarser mesh of k-points may change the gradient by up to a quarter, or by 0.04 × 10²¹ V/m² where it is small."]}, "run_times": {"this_property": ["r²SCAN single point with electric field gradients (58 atoms, 128 k-points, spin-polarised): 2.4 min on 16 vCPUs (Intel Xeon).", "r²SCAN single point with electric field gradients on a coarser k-mesh as a check (58 atoms, 5×5×5 k-mesh, spin-polarised): 2.1 min on 16 vCPUs (Intel Xeon).", "r²SCAN single point (58 atoms, 108 k-points, spin-polarised): 3.5 min on 16 vCPUs (AMD EPYC).", "Together these used 2.1 vCPU-hours."]}}